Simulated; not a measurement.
{"material": "amorphous Zr₀.₉Ta₀.₁O₂.₀₅ on 4H-SiC", "family": "amorphous insulators on GaN and silicon carbide", "design": {"channel": "4H-SiC", "host": "Zr", "guest": "Ta", "share": 0.1, "nitrogen": 0}, "what": "one cell of amorphous Zr₀.₉Ta₀.₁O₂.₀₅", "formula": "Ta4Zr31O72", "method": "Quenched from the melt with the learned potential PET-MAD, which also gave the vibrations, and relaxed with its cell in r²SCAN (our DFT code). The gap with vibrations is from one snapshot, so its difference from the gap at rest is noisy. A gap is at Γ. It passes over one filled level for every 20 anions, and up to as many empty ones that are spread over fewer than ten atoms. The optical permittivity is from r²SCAN in VASP.", "check_against_measurements": {"summary": "Barriers for holes were compared with 18 photoemission values from three groups, mostly of simple oxides on GaN. A change of insulator within one group's values was 0.63 eV off, against 1.03 eV for predicting no change, but among the metal oxides alone it was hardly better than predicting no change. Barriers for electrons failed the same check (1.6 eV off, no better than no change), and oxynitrides, the interface's own dipole and the other properties are unchecked.", "properties": {"barrier for holes": {"bar": "missed, with an error in a change of 0.63 eV, where 0.5 was allowed and predicting no change gives 1.03", "least_change_taken_as_resolved": "0.65 eV"}}, "failed": {"barrier for electrons": "an error in a change of 1.63 eV, against a bar of 0.50 and 1.60 for predicting no change"}}, "known_limit": "Against 12 measured cases on GaN and SiC, ten of this method's conduction edges were within about 0.8 eV, as often high as low. MgO's was about 3 eV too low, and that of an oxide of Al and Ti 1.5 eV too high. So a change in the barrier for electrons between insulators was no better than predicting none.", "caveats": ["By our own rule, a cell is partly crystallised if its cations' strongest Bragg peak is over half a perfect crystal's. Glassy ones have 0.15 to 0.4 of it, and some lie between.", "The hybrid's gaps of these glasses can miss those of real films by about 2 eV either way. Silica's is 9.9 eV against a measured 8.9 (Afanas'ev and Stesmans, 2000), and MgO's barriers on GaN are 2.3 eV for holes and 0.1 for electrons, against a measured 1.2 and 2.8 (Supardan and colleagues, 2019)."], "quench_ps": 13.8, "partly_crystallised": false, "density_g_cm3": 5.635, "optical_permittivity_zz": 4.594, "gap_ev": {"r2scan": 4.189, "hse06": 5.258, "dielectric_dependent_pbe0": 5.722, "dielectric_dependent_pbe0_with_vibrations": 5.474}, "cations": {"Ta": {"anions_around": 6.25, "median_bond_angstrom": 1.997}, "Zr": {"anions_around": 6.742, "median_bond_angstrom": 2.15}}, "largest_force_left_ev_angstrom": 0.026, "structure_from_learned_potential": {"lattice_angstrom": [[11.18, 0.0, 0.0], [0.0, 11.18, 0.0], [0.0, 0.0, 11.18]], "sites_fractional": [["O", 0.1719, 0.7448, 0.7462], ["O", 0.364, 0.943, 0.4347], ["O", 0.3624, 0.9406, 0.7248], ["O", 0.595, 0.938, 0.5372], ["O", 0.4884, 0.2047, 0.827], ["O", 0.1501, 0.7536, 0.2566], ["O", 0.6466, 0.7948, 0.2531], ["Zr", 0.9343, 0.5901, 0.3508], ["Zr", 0.5356, 0.886, 0.6968], ["O", 0.443, 0.3373, 0.0128], ["Zr", 0.5303, 0.6942, 0.9604], ["O", 0.2533, 0.3932, 0.3109], ["O", 0.9196, 0.4022, 0.2887], ["Zr", 0.7671, 0.6815, 0.1397], ["Zr", 0.406, 0.404, 0.8277], ["O", 0.8363, 0.656, 0.8069], ["Zr", 0.7761, 0.9945, 0.5975], ["O", 0.1856, 0.884, 0.0292], ["O", 0.5818, 0.6164, 0.1225], ["O", 0.805, 0.9996, 0.4172], ["Zr", 0.5244, 0.8523, 0.3875], ["Zr", 0.2507, 0.5902, 0.3517], ["Zr", 0.4895, 0.5712, 0.596], ["O", 0.5015, 0.2128, 0.3842], ["O", 0.2985, 0.579, 0.1752], ["O", 0.9455, 0.6444, 0.1695], ["Zr", 0.193, 0.0553, 0.0824], ["O", 0.3969, 0.5403, 0.4391], ["O", 0.7599, 0.8137, 0.6458], ["O", 0.9118, 0.7054, 0.4768], ["Ta", 0.8967, 0.0053, 0.2739], ["O", 0.7644, 0.534, 0.0129], ["O", 0.4916, 0.4315, 0.2101], ["O", 0.6013, 0.4361, 0.4285], ["Zr", 0.3755, 0.1046, 0.3347], ["O", 0.1352, 0.6794, 0.0323], ["Zr", 0.8672, 0.4688, 0.8653], ["O", 0.4249, 0.7489, 0.6235], ["O", 0.9267, 0.3439, 0.0003], ["Ta", 0.2627, 0.8169, 0.6317], ["O", 0.0495, 0.5031, 0.8795], ["O", 0.5937, 0.0507, 0.991], ["O", 0.9475, 0.1731, 0.2369], ["Zr", 0.32, 0.1289, 0.7468], ["Zr", 0.6072, 0.4301, 0.0665], ["Zr", 0.3163, 0.4007, 0.1408], ["Ta", 0.0269, 0.8003, 0.1008], ["O", 0.8353, 0.1259, 0.9186], ["O", 0.3408, 0.5504, 0.7475], ["O", 0.2592, 0.2881, 0.8164], ["Zr", 0.5526, 0.2605, 0.5449], ["O", 0.6714, 0.9813, 0.7794], ["Zr", 0.1993, 0.6139, 0.8773], ["Zr", 0.0851, 0.1108, 0.525], ["O", 0.0327, 0.9847, 0.3943], ["O", 0.3447, 0.1699, 0.1585], ["O", 0.9023, 0.9506, 0.7532], ["O", 0.274, 0.9582, 0.226], ["O", 0.0854, 0.1406, 0.9544], ["O", 0.3512, 0.6899, 0.9545], ["O", 0.7671, 0.3297, 0.7662], ["O", 0.7395, 0.5648, 0.2856], ["Zr", 0.54, 0.5863, 0.3103], ["Zr", 0.304, 0.7671, 0.1203], ["O", 0.7682, 0.0513, 0.1619], ["O", 0.4006, 0.1667, 0.5969], ["O", 0.5774, 0.687, 0.4569], ["O", 0.6986, 0.8, 0.0105], ["O", 0.226, 0.7322, 0.4834], ["O", 0.4865, 0.3917, 0.6563], ["Zr", 0.6216, 0.9328, 0.1285], ["Zr", 0.1903, 0.888, 0.3736], ["O", 0.1988, 0.1551, 0.3836], ["O", 0.655, 0.5683, 0.647], ["O", 0.9176, 0.4916, 0.6854], ["O", 0.1448, 0.1075, 0.6995], ["O", 0.8406, 0.4813, 0.4836], ["O", 0.9311, 0.8187, 0.9702], ["O", 0.0382, 0.9734, 0.1575], ["Zr", 0.6796, 0.1714, 0.8291], ["O", 0.716, 0.3231, 0.1994], ["O", 0.5211, 0.9973, 0.2639], ["Zr", 0.9848, 0.1057, 0.8062], ["O", 0.5941, 0.7615, 0.8095], ["Zr", 0.1093, 0.3348, 0.9334], ["O", 0.4032, 0.7346, 0.295], ["O", 0.9956, 0.2868, 0.7772], ["O", 0.5358, 0.5139, 0.9113], ["O", 0.0317, 0.2859, 0.4904], ["O", 0.4674, 0.8396, 0.0695], ["Zr", 0.8881, 0.3299, 0.6127], ["Zr", 0.8151, 0.6333, 0.6165], ["Zr", 0.4564, 0.1567, 0.008], ["Zr", 0.7919, 0.8266, 0.8371], ["O", 0.9169, 0.1274, 0.6161], ["Ta", 0.7501, 0.3863, 0.3582], ["O", 0.1707, 0.9392, 0.5607], ["O", 0.2593, 0.4564, 0.9625], ["O", 0.3176, 0.0718, 0.9403], ["O", 0.6636, 0.1503, 0.6416], ["O", 0.0905, 0.5162, 0.3874], ["O", 0.1477, 0.3115, 0.1202], ["Zr", 0.8291, 0.2209, 0.0872], ["O", 0.6701, 0.2752, 0.9869], ["Zr", 0.0832, 0.3234, 0.3136], ["O", 0.8766, 0.8417, 0.2119], ["O", 0.7591, 0.2677, 0.4757]]}, "structure_after_r2scan": {"lattice_angstrom": [[11.295, -0.187, 0.16], [-0.187, 11.21, 0.147], [0.16, 0.147, 10.953]], "sites_fractional": [["O", 0.1823, 0.7409, 0.7406], ["O", 0.3567, 0.9317, 0.4462], ["O", 0.3564, 0.9455, 0.7241], ["O", 0.5955, 0.9351, 0.541], ["O", 0.4859, 0.2044, 0.826], ["O", 0.1381, 0.7517, 0.2582], ["O", 0.6406, 0.7881, 0.2533], ["Zr", 0.9473, 0.5966, 0.3401], ["Zr", 0.528, 0.8958, 0.7041], ["O", 0.4404, 0.3371, 0.0142], ["Zr", 0.5293, 0.6937, 0.9599], ["O", 0.2511, 0.3863, 0.3172], ["O", 0.9225, 0.4098, 0.2761], ["Zr", 0.7687, 0.6852, 0.1347], ["Zr", 0.4063, 0.4033, 0.8294], ["O", 0.8432, 0.6577, 0.8058], ["Zr", 0.7765, 0.9948, 0.5949], ["O", 0.1828, 0.8939, 0.0333], ["O", 0.5885, 0.6143, 0.1201], ["O", 0.784, 0.0062, 0.4091], ["Zr", 0.5158, 0.8437, 0.3991], ["Zr", 0.2586, 0.5885, 0.3615], ["Zr", 0.4952, 0.5781, 0.6053], ["O", 0.5093, 0.2068, 0.3804], ["O", 0.2888, 0.5789, 0.1768], ["O", 0.9445, 0.6486, 0.155], ["Zr", 0.196, 0.0659, 0.0945], ["O", 0.4001, 0.5379, 0.4505], ["O", 0.7765, 0.8151, 0.6381], ["O", 0.9215, 0.7087, 0.4664], ["Ta", 0.8899, 0.0044, 0.2757], ["O", 0.7659, 0.5306, 0.0106], ["O", 0.487, 0.4357, 0.2107], ["O", 0.6039, 0.4335, 0.4246], ["Zr", 0.3806, 0.0939, 0.3445], ["O", 0.1365, 0.6884, 0.0273], ["Zr", 0.875, 0.4714, 0.8659], ["O", 0.4285, 0.7627, 0.6076], ["O", 0.9279, 0.3413, 0.0012], ["Ta", 0.2652, 0.8235, 0.6175], ["O", 0.0554, 0.5028, 0.8797], ["O", 0.5884, 0.0461, 0.9866], ["O", 0.94, 0.1717, 0.2342], ["Zr", 0.3141, 0.1294, 0.7489], ["Zr", 0.6068, 0.4297, 0.0644], ["Zr", 0.3168, 0.4027, 0.1451], ["Ta", 0.0297, 0.8064, 0.0989], ["O", 0.8294, 0.1287, 0.9174], ["O", 0.3529, 0.5565, 0.7491], ["O", 0.2582, 0.2892, 0.8142], ["Zr", 0.5501, 0.264, 0.5414], ["O", 0.6802, 0.9778, 0.7754], ["Zr", 0.2058, 0.6162, 0.877], ["Zr", 0.0782, 0.104, 0.5281], ["O", 0.0028, 0.9793, 0.4166], ["O", 0.3484, 0.1671, 0.1677], ["O", 0.9116, 0.9519, 0.7513], ["O", 0.2835, 0.9481, 0.2257], ["O", 0.082, 0.1367, 0.9625], ["O", 0.3526, 0.6934, 0.9552], ["O", 0.773, 0.3271, 0.7654], ["O", 0.7455, 0.5699, 0.2857], ["Zr", 0.5463, 0.5875, 0.3115], ["Zr", 0.299, 0.771, 0.1214], ["O", 0.7667, 0.0465, 0.1561], ["O", 0.3916, 0.1701, 0.5903], ["O", 0.5831, 0.6837, 0.4592], ["O", 0.6969, 0.8013, 0.0035], ["O", 0.2194, 0.7335, 0.477], ["O", 0.4877, 0.3943, 0.6575], ["Zr", 0.6187, 0.9285, 0.1294], ["Zr", 0.1677, 0.897, 0.367], ["O", 0.1969, 0.1153, 0.3798], ["O", 0.663, 0.5674, 0.645], ["O", 0.9241, 0.495, 0.6834], ["O", 0.1417, 0.1056, 0.7014], ["O", 0.8502, 0.4841, 0.4792], ["O", 0.933, 0.8315, 0.9693], ["O", 0.0531, 0.9679, 0.1913], ["Zr", 0.6767, 0.1694, 0.8255], ["O", 0.716, 0.3286, 0.1999], ["O", 0.5207, 0.9892, 0.2708], ["Zr", 0.9822, 0.1067, 0.8135], ["O", 0.5872, 0.7584, 0.7985], ["Zr", 0.1104, 0.3338, 0.9329], ["O", 0.404, 0.7239, 0.2983], ["O", 0.0034, 0.2881, 0.7753], ["O", 0.5366, 0.516, 0.9111], ["O", 0.0362, 0.2793, 0.4835], ["O", 0.4682, 0.836, 0.0707], ["Zr", 0.8939, 0.3328, 0.6121], ["Zr", 0.8225, 0.6358, 0.6126], ["Zr", 0.4607, 0.1582, 0.0129], ["Zr", 0.7993, 0.8269, 0.8316], ["O", 0.9083, 0.134, 0.6216], ["Ta", 0.7553, 0.3928, 0.3579], ["O", 0.1587, 0.936, 0.5599], ["O", 0.2597, 0.4557, 0.9634], ["O", 0.3166, 0.0789, 0.9479], ["O", 0.6495, 0.1491, 0.6405], ["O", 0.0924, 0.5137, 0.3828], ["O", 0.152, 0.2994, 0.1225], ["Zr", 0.8201, 0.2204, 0.0881], ["O", 0.6595, 0.2687, 0.9906], ["Zr", 0.0758, 0.3303, 0.3071], ["O", 0.8733, 0.8423, 0.2089], ["O", 0.7615, 0.2735, 0.4791]]}, "run_times": ["r²SCAN and HSE06 on the channel's crystal in our DFT code (8 atoms): 8 s on 16 vCPUs (Intel Xeon).", "melt, quench and vibrations of the glass with PET-MAD, 6 runs (107 atoms): 2,308 to 2,404 s each on 4 vCPUs (AMD EPYC).", "r²SCAN relaxation of the glass in our DFT code, 6 runs (107 atoms): 113 to 614 s each on 16 vCPUs (AMD EPYC, Intel Xeon).", "levels of the glass in our DFT code, once with HSE06 and twice with dielectric-dependent PBE0, 6 runs (107 atoms): 336 to 632 s each on 16 vCPUs (AMD EPYC, Intel Xeon).", "melt and quench of the insulator on the channel with PET-MAD, 10 runs (287 atoms): 850 to 3,251 s each on 16 vCPUs (AMD EPYC, Intel Xeon).", "r²SCAN relaxation of the stack in our DFT code, 10 runs (383 atoms): 205 to 631 s each on 16 vCPUs (AMD EPYC, Intel Xeon)."]}